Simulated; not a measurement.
{"formula": "Ga2GeV12S24", "space_group": "Imm2", "property": "effective masses", "method": {"name": "r²SCAN without spin–orbit coupling or phonons, as the bare bands' conductivity masses, averaged over each edge's carriers at 300 K", "program": "The DFT code and BoltzTraP2 26.3.1", "known_error": "We have no test on magnets or on bands as narrow as its holes', whose masses depend strongly on the functional, and whose real carriers often hop as small polarons."}, "notes": ["A carrier's mass is the harmonic mean over directions.", "The distance to the next band is the least at one k-point, among the states within 0.1 eV of the edge.", "A density-of-states mass is that of one band with both spins which would hold as many carriers.", "The moments are held in their order, which a real crystal may have lost at 300 K. Another order, even of nearly the same energy, can halve or double a heavy mass.", "The calculated cell is nearly 3 copies of a smaller one. That folds the bands, so the next band can be the same one, brought from another wavevector.", "The remaining notes are on the crystal's structure and ground state.", "r²SCAN can choose the wrong magnetic order, or give one to a crystal that really has none."], "caution": "Some of these results are doubtful; see the notes after them.", "values": {"electron_mass_mₑ": 2.8, "electron_masses_by_direction_mₑ": {"along a": 1.8, "along c": 3.6, "along b": 4.3}, "electron_density_of_states_mass_mₑ": 1.9, "effective_density_of_conduction_states_at_300_K_per_cm3": 6.4e+19, "distance_to_the_next_conduction_band_of_its_spin_eV": 0.01, "distance_to_the_conduction_bottom_of_the_other_spin_eV": 0.27, "hole_mass_mₑ": 4.3, "hole_masses_by_direction_mₑ": {"along a": 2.4, "along c": 6.3, "along b": 8.2}, "hole_density_of_states_mass_mₑ": 3.1, "effective_density_of_valence_states_at_300_K_per_cm3": 1.4e+20, "distance_to_the_next_valence_band_of_its_spin_eV": 0.0, "distance_to_the_valence_top_of_the_other_spin_eV": 0.24}, "structure": {"cell": {"a": 6.88, "b": 20.606, "c": 9.751}, "sites": [["Ga", "4d", 0, 0.3342, -0.0002], ["Ge", "2a", 0, 0, 0.0006], ["V", "4c", 0.2149, 0, 0.6123], ["V", "4d", 0, 0.0716, 0.3893], ["V", "4d", 0, 0.262, 0.3933], ["V", "4d", 0, 0.4014, 0.3974], ["V", "8e", 0.2105, 0.3322, 0.6057], ["S", "4c", 0.253, 0, 0.3739], ["S", "4c", 0.2718, 0, 0.8709], ["S", "4d", 0, 0.0843, 0.6279], ["S", "4d", 0, 0.0901, 0.1314], ["S", "4d", 0, 0.2428, 0.1346], ["S", "4d", 0, 0.2463, 0.6266], ["S", "4d", 0, 0.4182, 0.6294], ["S", "4d", 0, 0.4228, 0.1412], ["S", "8e", 0.2304, 0.1675, 0.3621], ["S", "8e", 0.2434, 0.1671, 0.8711]], "relaxed_in": "r²SCAN", "starting_structure": "a calculated one from the Materials Project"}, "ground_state": {"method": "r²SCAN", "program": "dft", "energy_above_hull_meV_per_atom": 2, "magnetic_order": "ferrimagnetic", "kind_of_order_is_decided_in_this_method": false}, "notes_on_the_results": {"notes": ["The gap of these bands, 0.12 eV, is well under HSE06's, 1.12, but HSE06 can overstate the gaps of such compounds, so either may be the nearer.", "The real crystal may be a metal, without these band edges.", "The remaining notes are on the crystal's structure and ground state.", "The magnetic order is undecided, since the lowest states are too close to rank with confidence.", "Against the structure on which the magnetic orders were first compared, the lowest one's relaxation shifts atoms by up to 0.07 Å.", "Calculated moments can open a gap as narrow as this crystal's in one that is really a metal, as r²SCAN's do in TaSe₂, though a real gap may also be wider."]}, "run_times": {"this_property": ["r²SCAN single point with band energies, 7 runs (39 atoms, 144 k-points, spin-polarised): from 87 s (bands at 21 k-points) to 6.0 min (bands at 160 k-points) on 16 vCPUs (AMD EPYC), summing to 33 min.", "BoltzTraP2, band interpolation and Boltzmann transport (39 atoms, 21 bands, 354 irreducible k-points): 5 s on 4 vCPUs (AMD EPYC).", "Together these used 8.7 vCPU-hours."]}}